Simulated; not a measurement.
{"formula": "C6H8O2", "space_group": "C2/m", "property": "refractive index and optical absorption", "method": {"name": "r²SCAN+rVV10 by independent particles, moved to HSE06's gap, without excitons, local fields, phonons or spin–orbit coupling", "program": "dft", "known_error": "In our tests on three crystals of molecules or rare-gas atoms the refractive index was 6 to 9% too high, partly because their relaxed cells are denser than the measured ones."}, "notes": ["The onsets rest on HSE06's gap, which is too narrow in such crystals, and leave out excitons, which lower a real edge and so take back much of that error, or reverse it. In our two tests, that gap lay 0.3 and 0.4 eV above the measured edge of absorption.", "The remaining notes are on the crystal's structure and ground state.", "In a crystal of molecules, the gap in r²SCAN+rVV10 was typically 35 to 45% narrower than by G₀W₀ in our tests."], "structure": {"cell": {"a": 9.436, "b": 6.466, "c": 8.2, "beta": 99.52}, "sites": [["C", "4i", 0.1788, 0, 0.4186], ["C", "4i", 0.2757, 0, 0.1988], ["C", "8j", 0.0865, 0.1586, 0.3047], ["C", "8j", 0.1803, 0.1937, 0.1719], ["H", "4i", 0.1791, 0, 0.5509], ["H", "4i", 0.3713, 0, 0.1403], ["H", "8j", 0.04, 0.2941, 0.3546], ["H", "8j", 0.1165, 0.2018, 0.0485], ["H", "8j", 0.2469, 0.3318, 0.1963], ["O", "4i", 0.0209, 0, 0.7511], ["O", "4i", 0.3182, 0, 0.3767]], "relaxed_in": "r²SCAN+rVV10", "starting_structure": "a measured one from the Crystallography Open Database"}, "values": {"refractive_index_at_long_wavelengths": 1.62, "electronic_permittivity": 2.63, "refractive_index_at_589_nm": 1.63, "refractive_index_at_589_nm_by_polarisation": {"nearly perpendicular to the ab plane": 1.62, "along b": 1.64, "at 3° from a": 1.64}, "birefringence_at_long_wavelengths": 0.02, "birefringence_at_589_nm": 0.021, "abbe_number": 75, "onset_of_direct_absorption_at_1_per_μm_eV": 7.31, "onset_above_band_gap_eV": 0.44, "onset_of_direct_absorption_at_10_per_μm_eV": 7.97, "direct_absorption_at_589_nm_per_μm": 0, "efficiency_of_an_ideal_solar_cell_0.5_μm_thick_by_direct_absorption_percent": 0.0}, "ground_state": {"method": "r²SCAN+rVV10", "program": "dft", "energy_above_hull_meV_per_atom": 266, "magnetic_order": "none"}, "notes_on_the_results": {"notes": ["Every transition is moved up by 1.24 eV, which makes the least direct gap 6.91 eV, as in HSE06. The band gap in HSE06 is 6.88 eV, and without phonons nothing is absorbed between the two.", "The transition across r²SCAN+rVV10's least direct gap, at Γ, is forbidden or nearly so: its Kane energy 2|p|²/m is under 0.01 eV. The first transition at that point whose mean Kane energy is 1 eV or more lies 1.88 eV higher.", "Direct absorption that is under 1 per μm, but can still matter in a thick piece, begins at the least direct gap of 6.91 eV.", "Some polarisation reaches 1 per μm at 7.24 eV, and at 7.45 eV all of them do, a spread of 0.21 eV. The first polarisation lies at 36° from a and the last at 32° from c, 77° apart.", "Up to 14 eV, the mean ε₂, smoothed by 0.1 eV, has peaks of 0.68 at 8.1 eV, 1.9 at 10.6 eV, 3.3 at 11.4 eV and 5.2 at 13.8 eV.", "The remaining notes are on the crystal's structure and ground state.", "Its volume ends 7% smaller than in the measured structure from which it began. The calculation leaves out thermal and zero-point expansion.", "Another structure of this formula, a measured one (COD 2022053) in space group C2/m too, made of separate C₆H₈O₂ molecules whose atoms are bonded differently, lies 133 meV per atom below the crystal."]}, "run_times": {"this_property": ["HSE06 single point with band energies (32 atoms, 30 k-points, bands at 5 k-points): 17 s on 16 vCPUs (Intel Xeon).", "r²SCAN+rVV10 single point with independent-particle optics (32 atoms, 72 k-points, 36-point k-mesh for the optics, 116 bands, k·p interpolation between the k-points): 26 s on 16 vCPUs (Intel Xeon).", "r²SCAN+rVV10 single point with independent-particle optics (32 atoms, 72 k-points, 1 k-point for the optics, 51 empty bands): 11 s on 16 vCPUs (Intel Xeon).", "Together these used 14 vCPU-minutes."]}}